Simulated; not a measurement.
{"formula": "LaOs4P12", "space_group": "Im-3", "property": "electric field gradients and quadrupole couplings", "method": {"name": "r²SCAN", "program": "dft", "known_error": "These runs use's own PAW data, which differ from the ground state's."}, "notes": ["The gradients are for atoms at rest. Vzz is the tensor's principal value of largest size. A coupling is the size of eQVzz/h, for the isotope's tabulated quadrupole moment Q (Stone, IAEA, INDC(NDS)-0833, 2021).", "Spin–orbit coupling is left out, which can move the gradients at and beside Os. In our tests it moved some heavy elements' by next to nothing, and Bi's in Bi₂Se₃ by over half.", "We haven't compared a gradient at Os with measurement, so the known error doesn't cover it."], "caution": "Some of these results are doubtful; see the notes after them.", "values": {"sites": {"La": {"Vzz_1e21_V_per_m2": 0.0}, "Os": {"Vzz_1e21_V_per_m2": 17.6, "asymmetry": 0.0, "Vzz_axis": "along ⟨111⟩", "isotope": "189Os", "quadrupole_coupling_size_MHz": 366, "highest_NQR_line_MHz": 183}, "P": {"Vzz_1e21_V_per_m2": -5.83, "asymmetry": 0.57}}}, "structure": {"cell": {"a": 8.111}, "sites": [["La", "2a", 0, 0, 0], ["Os", "8c", 0.25, 0.25, 0.25], ["P", "24g", 0, 0.1437, 0.3574]], "relaxed_in": "r²SCAN", "starting_structure": "a calculated one from the Materials Project"}, "ground_state": {"method": "r²SCAN", "program": "dft", "energy_above_hull_meV_per_atom": 0, "magnetic_order": "none"}, "notes_on_the_results": {"notes": ["Among the atoms of Os, Vzz lies along 4 different directions.", "By Löwdin's projections in the DFT code, Os's d orbitals hold 7.20 electrons, and dxy + dx²−y² − (dxz + dyz)/2 − dz² is −0.03, with z along the axis of Vzz. These counts move charge from anions to cations, so they compare only between sites with like neighbours, and to about 0.03 electron. A positive imbalance makes Vzz more positive, but uneven p orbitals, which aren't counted, often outweigh it.", "At P, a coarser mesh of k-points may change the gradient by up to a quarter, or by 0.04 × 10²¹ V/m² where it is small.", "The remaining notes are on the crystal's structure and ground state.", "The ground state's Fermi level lies about 1.2 eV below a gap of about 0.3 eV, with 1 hole between them for every 17 atoms."]}, "run_times": {"this_property": ["r²SCAN single point with electric field gradients (17 atoms, 9×9×9 k-mesh): 59 s on 4 vCPUs (Intel Xeon).", "r²SCAN single point with electric field gradients on a coarser k-mesh as a check (17 atoms, 7×7×7 k-mesh): 10 s on 4 vCPUs (AMD EPYC).", "r²SCAN single point (17 atoms, 7×7×7 k-mesh): 19 s on 4 vCPUs (AMD EPYC).", "Together these used 5.9 vCPU-minutes."]}}